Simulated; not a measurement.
{"guest": "O", "face": "TiSi(210)", "about": "O on the face and between the atoms under it. That bears on whether it gathers at the face of a growing film of TiSi, or is buried in it. The face was cut from the crystal with a = 6.52, b = 3.63, c = 4.99 Å, with Si and Ti outermost.", "coverage": "10 O atoms in the cell, or 10.3 on each nm². One goes under the face while the others stay on their sites.", "method": "Plane-wave PAW DFT in VASP 6.6.1, with its usual datasets at 450 eV. rev-vdW-DF2 made the structures, from the proposals of the learned potential PET-MAD. RPBE, BEEF-vdW and r²SCAN+rVV10 are single points on those, with all lengths scaled to each one's own lattice. The face is an ideal one, in a small cell with no other defect, and energies are electronic unless they say otherwise. The slab is Ti40Si40, 10.6 Å thick with its lowest 24 atoms held, in a cell of 0.97 nm² by 24 Å. Its k-mesh is 2×2 shifted for structures and 3×4 shifted for energies, which are extrapolated from a Gaussian smearing of 0.2 eV, and have a dipole correction. The slab's runs have no spin, and each state was tested for a magnet from one start in rev-vdW-DF2. Against rev-vdW-DF2's, lengths are +1.0% in RPBE, +0.1% in BEEF-vdW, -0.2% in r²SCAN+rVV10. A depth is measured from the surface that a ball of radius 4 Å traces as it rolls over the film's nuclei. An atom is on the face where that is negative, shallow down to 2.15 Å, and deep from there to 4.3 Å.", "search": "PET-MAD relaxed 64 layers on the lone atom's sites, and DFT 3 of them. The layer is the lowest whose atoms all stay apart and on the face. The atom that goes under is PET-MAD's most weakly bound, among those whose removal moves no other by over 0.9 Å, if there are any. PET-MAD relaxed 480 starts of that atom, on the face and under it, and found 110 minima that leave the other atoms on their sites. DFT relaxed the lowest few of each zone. A zone's state is the lowest that ended there. Any structure in which whole planes of the film had slid was set aside, even if lower, since these values are for the unfaulted film. PET-MAD then tried 96 bands between near minima, and 48 pushes of the atom. A top is the highest saddle that DFT converged on the lowest route that was found between two states, and was followed down on both sides. A route may begin at any site on the face whose depth is less than −0.8 Å, since moves along the face are taken to be easier. A lower state or route may exist, and a hop this near the face needn't have the bulk's barrier. Last, as a test, each buried state with a film atom over 0.6 Å off its clean site was shaken at random, by about 0.08 Å an atom, and relaxed again. One such shake can miss an unstable state.", "known_errors": ["Our check against measurements, mostly quoted ones, had only lone atoms in pure metals, with no halogen and only two on a lattice site. It added the interstitials' zero-point energies. For the deepest H's energy against the enthalpy of solution in the bulk, in 14 cases (H), rev-vdW-DF2 was off by a mean 0.11 eV (24% of their mean size), and by 21% in the changes between them, which met our mark. The first figure is 42% in RPBE, 52% in BEEF-vdW and 23% in r²SCAN+rVV10. For the face's state against the deepest, beside the enthalpy of segregation, in 15 cases (C, S, Si and H), rev-vdW-DF2 was off by a mean 0.29 eV (23% of their mean size), and by 56% in the changes between them, which missed our mark. The first figure is 25% in RPBE, 25% in BEEF-vdW and 30% in r²SCAN+rVV10. Those on a lattice site were off by 0.70 eV (50%) and 0.75 eV (79%), against measurements that we had marked beforehand as weak.", "For the barriers against measured ones, most of which are of diffusion in the bulk and were set beside the inner hop's, in 15 cases (C, H, N and O), rev-vdW-DF2 was off by a mean 0.24 eV (18% of their mean size), and by 34% in the changes between them, which missed our mark. The first figure is 17% in RPBE, 19% in BEEF-vdW and 19% in r²SCAN+rVV10.", "In random samples, the differences between a case's states and tops moved by a mean 0.01 eV (1% of their mean size) and at most 0.10 eV, in 174 cases, with two more k-points each way in rev-vdW-DF2. Lone atoms' formation energies then moved by a mean 0.01 eV (1% of their mean size) and at most 0.14 eV, in 171 cases. The Bader charges' grid wasn't tested.", "Our DFT code, a second code with its own datasets, differed on the energies between states and tops by a mean 0.02 eV (1% of their mean size) and at most 0.14 eV, in 122 cases, and in r²SCAN+rVV10 by a mean 0.02 eV (1% of their mean size) and at most 0.15 eV, in 122 cases. It didn't repeat the formation energies.", "On lattice sites, a larger slab moved those differences in rev-vdW-DF2 by a mean 0.11 eV (13% of their mean size) and at most 0.53 eV, in 18 cases, and the formation energies by a mean 0.09 eV (5% of their mean size) and at most 0.59 eV, in 20 cases.", "Between the atoms, a larger slab moved those differences in rev-vdW-DF2 by a mean 0.08 eV (4% of their mean size) and at most 0.37 eV, in 9 cases, and the formation energies by a mean 0.05 eV (4% of their mean size) and at most 0.20 eV, in 9 cases.", "With three times the starts, on the same potential, 1 of 119 states and 1 of 15 tops were new or over 0.05 eV lower."], "states": {"on the face": {"mean_formation_energy_eV": {"from": "H2O less H2, in the gas", "rev-vdW-DF2": -1.45, "RPBE": -1.04, "BEEF-vdW": -1.3, "r²SCAN+rVV10": -1.52, "range": "0.48 eV, 36% of their mean size", "signs": "agree"}, "in_rev-vdW-DF2": {"depth_Å": -0.95, "height_over_the_clean_face's_outermost_atoms_Å": 0.29, "nearest_neighbours_Å": {"Si": [1.72], "Ti": [1.97, 2.08]}, "nearest_other_guest_Å": 2.64, "bader_charge_e": -1.4, "largest_move_of_a_film_atom_Å": 0.82, "strain_energy_of_the_film_without_its_guests_on_the_structures_mesh_eV": 3.9, "wavenumbers_cm-1": "312 433 569", "it_and_its_neighbours_Å": "O 0.00 0.00 0.29; Si -0.01 1.33 -0.81; Ti 1.76 -0.89 0.26; Ti -1.66 -0.87 -0.60; O 5.44 0.75 1.24; O 1.18 -2.11 1.62; O 3.65 -1.15 0.86; O 2.81 4.01 0.73; O -0.29 -4.62 0.82; O 2.56 1.01 0.59; O -2.59 0.41 0.62; O -1.21 -2.42 0.51; O 0.22 5.15 0.70"}}, "shallow": {"energy_over_that_on_the_face_eV": {"rev-vdW-DF2": -0.31, "RPBE": -0.14, "BEEF-vdW": -0.28, "r²SCAN+rVV10": -0.29, "range": "0.17 eV, 67% of their mean size", "signs": "agree"}, "in_rev-vdW-DF2": {"depth_Å": 0.67, "height_over_the_clean_face's_outermost_atoms_Å": -0.64, "nearest_neighbours_Å": {"Si": [1.71], "Ti": [2.01, 2.08, 2.14]}, "nearest_other_guest_Å": 2.45, "bader_charge_e": -1.46, "largest_move_of_a_film_atom_Å": 0.96, "strain_energy_of_the_film_without_its_guests_on_the_structures_mesh_eV": 3.85, "wavenumbers_cm-1": "389 494 666", "it_and_its_neighbours_Å": "O 0.00 0.00 -0.64; Si -0.21 -0.69 0.92; Ti -1.73 1.04 -0.69; Ti 1.66 1.08 0.02; Ti 0.19 -0.81 -2.61; O 5.37 2.58 1.29; O 0.94 0.18 1.62; O 3.52 0.72 0.80; O -3.66 -2.99 0.79; O -0.26 -2.33 0.69; O 2.51 2.91 0.58; O -2.61 2.30 0.64; O -1.82 -0.40 0.96; O 4.75 -1.84 0.75"}}, "deep": {"energy_over_that_on_the_face_eV": {"rev-vdW-DF2": 1.83, "RPBE": 2.02, "BEEF-vdW": 2.06, "r²SCAN+rVV10": 2.19, "range": "0.36 eV, 18% of their mean size", "signs": "agree"}, "in_rev-vdW-DF2": {"depth_Å": 3.51, "height_over_the_clean_face's_outermost_atoms_Å": -4.06, "nearest_neighbours_Å": {"Ti": [2.01, 2.02, 2.07, 2.09], "Si": [2.29]}, "nearest_other_guest_Å": 4.88, "bader_charge_e": -1.32, "largest_move_of_a_film_atom_Å": 0.47, "strain_energy_of_the_film_without_its_guests_on_the_structures_mesh_eV": 3.48, "wavenumbers_cm-1": "294 360 518", "it_and_its_neighbours_Å": "O 0.00 0.00 -4.06; Ti 0.99 0.67 -2.44; Ti -1.56 0.71 -5.12; Ti 1.31 -0.61 -5.55; Ti -0.93 -1.70 -3.27; Si 0.83 1.94 -4.94; O -0.21 -4.72 1.32; O 1.75 1.74 1.39; O 4.35 2.30 0.83; O -2.85 -1.44 0.76; O 0.54 -0.86 0.71; O -3.05 -4.39 0.62; O -1.80 3.87 0.71; O -0.79 1.16 0.77; O -5.41 -0.31 0.77"}}}, "barriers": {"rates": "By transition-state theory for one atom, at kT/h over the highest in free energy of the top and the two states, with no tunnelling or count of equivalent paths. Only that atom vibrates, harmonically and as in rev-vdW-DF2, with modes under 50 cm⁻¹ raised to that. At a top it has the two modes across its own motion.", "°C": [200, 300, 400], "from the face to the shallow state": {"route": "PET-MAD's route has 1 saddle.", "inward": {"barrier_eV": {"rev-vdW-DF2": 0.67, "RPBE": 0.67, "BEEF-vdW": 0.65, "r²SCAN+rVV10": 0.84, "range": "0.19 eV, 27% of their mean size"}, "rev-vdW-DF2_zero_point_change_to_the_top_eV": -0.03, "rev-vdW-DF2_prefactor_at_300_°C_per_s": "8.0e+12", "log10_rate_constant_per_s": {"rev-vdW-DF2": [6.0, 7.3, 8.1], "RPBE": [6.0, 7.3, 8.1], "BEEF-vdW": [6.2, 7.4, 8.3], "r²SCAN+rVV10": [4.2, 5.8, 6.8], "range": [2.0, 1.6, 1.5]}}, "outward": {"barrier_eV": {"rev-vdW-DF2": 0.98, "RPBE": 0.81, "BEEF-vdW": 0.93, "r²SCAN+rVV10": 1.13, "range": "0.32 eV, 33% of their mean size"}, "rev-vdW-DF2_zero_point_change_to_the_top_eV": -0.04, "rev-vdW-DF2_prefactor_at_300_°C_per_s": "1.0e+13", "log10_rate_constant_per_s": {"rev-vdW-DF2": [3.0, 4.8, 6.1], "RPBE": [4.8, 6.3, 7.3], "BEEF-vdW": [3.5, 5.2, 6.4], "r²SCAN+rVV10": [1.4, 3.5, 4.9], "range": [3.4, 2.8, 2.4]}}, "top_in_rev-vdW-DF2": {"depth_Å": -0.31, "height_over_the_clean_face's_outermost_atoms_Å": 0.13, "nearest_neighbours_Å": {"Ti": [1.84, 2.0], "Si": [2.09]}, "nearest_other_guest_Å": 2.41, "bader_charge_e": -1.22, "largest_move_of_a_film_atom_Å": 1.59, "strain_energy_of_the_film_without_its_guests_on_the_structures_mesh_eV": 5.8, "wavenumbers_cm-1": "301 591", "it_and_its_neighbours_Å": "O 0.00 0.00 0.13; Ti 1.57 -0.15 1.07; Ti -1.87 0.06 -0.59; Si -0.18 -1.95 0.85; O 5.06 1.72 1.16; O 0.73 -1.44 2.14; O 3.48 -0.28 0.97; O 2.42 4.91 0.74; O -0.62 -3.57 0.79; O 2.19 1.82 0.70; O -2.86 1.33 0.63; O -1.79 -1.49 0.74; O 4.42 -2.82 0.71"}, "minima_on_its_two_sides_in_rev-vdW-DF2": {"outer": {"is": "on the face", "depth_Å": -0.95, "eV_against_the_top_on_the_structures_mesh": -0.67}, "inner": {"is": "shallow", "depth_Å": 0.67, "eV_against_the_top_on_the_structures_mesh": -1.01}}}, "from the shallow state to the deep state": {"route": "PET-MAD's route has 5 saddles, of which DFT tried the highest 4.", "inward": {"barrier_eV": {"rev-vdW-DF2": 2.8, "RPBE": 2.79, "BEEF-vdW": 2.9, "r²SCAN+rVV10": 3.05, "range": "0.26 eV, 9% of their mean size"}, "rev-vdW-DF2_zero_point_change_to_the_top_eV": -0.02, "rev-vdW-DF2_prefactor_at_300_°C_per_s": "6.8e+12", "log10_rate_constant_per_s": {"rev-vdW-DF2": [-16.8, -11.6, -8.0], "RPBE": [-16.8, -11.6, -7.9], "BEEF-vdW": [-17.9, -12.5, -8.7], "r²SCAN+rVV10": [-19.5, -13.8, -9.8], "range": [2.7, 2.2, 1.9]}}, "outward": {"barrier_eV": {"rev-vdW-DF2": 0.66, "RPBE": 0.63, "BEEF-vdW": 0.56, "r²SCAN+rVV10": 0.57, "range": "0.10 eV, 17% of their mean size"}, "rev-vdW-DF2_zero_point_change_to_the_top_eV": 0.01, "rev-vdW-DF2_prefactor_at_300_°C_per_s": "4.3e+12", "log10_rate_constant_per_s": {"rev-vdW-DF2": [5.5, 6.7, 7.6], "RPBE": [5.8, 7.0, 7.9], "BEEF-vdW": [6.6, 7.7, 8.4], "r²SCAN+rVV10": [6.4, 7.5, 8.3], "range": [1.1, 1.0, 0.8]}}, "top_in_rev-vdW-DF2": {"depth_Å": 2.14, "height_over_the_clean_face's_outermost_atoms_Å": -2.84, "nearest_neighbours_Å": {"Si": [1.66], "Ti": [1.94, 1.98]}, "nearest_other_guest_Å": 2.53, "bader_charge_e": -1.5, "largest_move_of_a_film_atom_Å": 0.57, "strain_energy_of_the_film_without_its_guests_on_the_structures_mesh_eV": 5.03, "wavenumbers_cm-1": "568 711", "it_and_its_neighbours_Å": "O 0.00 0.00 -2.84; Si -1.34 0.87 -2.37; Ti -0.20 -1.88 -3.29; Ti 1.82 0.75 -2.65; O 0.62 -4.60 1.43; O 2.28 1.96 1.23; O 5.14 2.43 0.85; O -1.98 -1.24 0.66; O 1.28 -0.80 0.81; O -2.20 -4.23 0.65; O -0.90 3.99 0.74; O 0.72 1.07 -0.66; O -4.57 -0.26 0.83"}, "minima_on_its_two_sides_in_rev-vdW-DF2": {"outer": {"is": "shallow", "depth_Å": 1.31, "eV_against_the_top_on_the_structures_mesh": -1.43}, "inner": {"is": "with one of the layer's guests under the face", "depth_Å": 2.63, "eV_against_the_top_on_the_structures_mesh": -0.27}}}}, "run_times": ["rev-vdW-DF2 single points on a crystal at several volumes in VASP (8 atoms): 549 s on 16 vCPUs (Intel Xeon).", "RPBE single points on a crystal at several volumes in VASP (8 atoms): 211 s on 16 vCPUs (Intel Xeon).", "BEEF-vdW single points on a crystal at several volumes in VASP (8 atoms): 566 s on 16 vCPUs (Intel Xeon).", "r²SCAN+rVV10 single points on a crystal at several volumes in VASP (8 atoms): 863 s on 16 vCPUs (AMD EPYC).", "a search with the learned potential PET-MAD, 9 runs (80 to 90 atoms): 21 to 4,336 s each on 16 vCPUs (AMD EPYC, Intel Xeon).", "rev-vdW-DF2 relaxation of a slab in VASP, with the learned potential PET-MAD choosing the steps, 19 runs (80 to 90 atoms): 731 to 3,119 s each on 16 vCPUs (AMD EPYC, Intel Xeon).", "rev-vdW-DF2 single point on a slab in VASP, with Bader's charges by critic2, 10 runs (80 to 90 atoms): 1,283 to 4,466 s each on 16 vCPUs (AMD EPYC, Intel Xeon).", "RPBE, BEEF-vdW and r²SCAN+rVV10 single points on a slab in VASP, 6 runs (80 to 90 atoms): 5,425 to 6,573 s each on 16 vCPUs (AMD EPYC, Intel Xeon).", "rev-vdW-DF2 test for spin in VASP (80 atoms): 1,394 s on 16 vCPUs (AMD EPYC).", "rev-vdW-DF2 test for spin, force constants of a guest, and single point without it in VASP, 5 runs (90 atoms): 3,297 to 9,951 s each on 16 vCPUs (AMD EPYC, Intel Xeon).", "rev-vdW-DF2 search for a saddle in VASP, with the learned potential PET-MAD choosing the steps, 5 runs (90 atoms): 1,766 to 3,225 s each on 16 vCPUs (AMD EPYC, Intel Xeon).", "rev-vdW-DF2 relaxations from a saddle's two sides in VASP, with the learned potential PET-MAD choosing the steps, 2 runs (90 atoms): 5,404 to 10,593 s each on 16 vCPUs (AMD EPYC).", "rev-vdW-DF2 band between two minima in VASP, with the learned potential PET-MAD choosing the steps, 2 runs (90 atoms): 9,165 to 10,052 s each on 32 vCPUs (AMD EPYC, Intel Xeon).", "rev-vdW-DF2 relaxation of a molecule, and its single points in four functionals, in VASP, 2 runs (2 to 3 atoms): 132 to 209 s each on 16 vCPUs (AMD EPYC)."]}